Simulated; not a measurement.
{"formula": "LaIrCN", "space_group": "P4/nmm", "property": "Mössbauer parameters", "of": {"nucleus": "193Ir"}, "method": {"name": "r²SCAN", "program": "dft", "known_error": "These runs use's own PAW data, which differ from the ground state's."}, "notes": ["Spin–orbit coupling is left out, which can move the gradients at and beside Ir. In our tests it moved some heavy elements' by next to nothing, and Bi's in Bi₂Se₃ by over half."], "structure": {"origin_choice": 2, "cell": {"a": 3.811, "c": 7.603}, "sites": [["La", "2c", 0.25, 0.25, 0.3279], ["Ir", "2a", 0.75, 0.25, 0], ["C", "2c", 0.25, 0.25, 0.8459], ["N", "2c", 0.25, 0.25, 0.6647]], "relaxed_in": "r²SCAN", "starting_structure": "a guess, made by putting other elements into a known structure and scaling its cell"}, "values": {"sites": {"Ir": {"isomer_shift_mm_per_s": -0.7, "quadrupole_splitting_mm_per_s": 2.0, "Vzz_1e21_V_per_m2": 12.9, "asymmetry": 0, "Vzz_axis": "along c"}}}, "ground_state": {"method": "r²SCAN", "program": "dft", "energy_above_hull_meV_per_atom": 192, "magnetic_order": "none"}, "notes_on_the_results": {"notes": ["The parameters are for atoms at rest. Velocities are for the γ ray of 73 keV. The splitting has the sign of eQVzz, for the ground level's tabulated quadrupole moment Q of +751 mb (Stone, IAEA, INDC(NDS)-0833, 2021).", "By Löwdin's projections in the DFT code, Ir's d orbitals hold 7.85 electrons, and dxy + dx²−y² − (dxz + dyz)/2 − dz² is −0.19, with z along the axis of Vzz. These counts move charge from anions to cations, so they compare only between sites with like neighbours, and to about 0.03 electron. A positive imbalance makes Vzz more positive, but uneven p orbitals, which aren't counted, often outweigh it.", "The isomer shift is against Ir metal, from the density at the nucleus by a straight line that is fitted to the measured shifts of 7 sites. So few sites make the known error itself unsure, and five of them are complex ions, which we calculated in salts of our own choice."]}, "run_times": {"this_property": ["r²SCAN single point with electric field gradients (8 atoms, 3,584 k-points): 93 s on 4 vCPUs (Intel Xeon).", "r²SCAN single point with electric field gradients on a coarser k-mesh as a check (8 atoms, 1,690 k-points): 16 s on 4 vCPUs (Intel Xeon).", "r²SCAN single point (8 atoms, 810 k-points): 14 s on 4 vCPUs (AMD EPYC).", "Together these used 8.2 vCPU-minutes."]}}